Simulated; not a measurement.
{"property": "formation energy and charge levels of a defect in a 2D semiconductor or insulator", "host": "monolayer WSe₂ (2H) under 4% biaxial tension", "formula": "WSe2", "defect": "an adatom of Hf", "symbol": "Hf_ad", "series": ["Adatoms on monolayer WSe₂ under 4% biaxial tension, with what is put in changing", "Hf_ad in monolayer WSe₂, with the biaxial strain changing"], "method": "Plane-wave PAW DFT in our DFT code, on a free-standing monolayer that repeats only in its plane, with no symmetry and no vibrations. r²SCAN+rVV10 made 99 rough relaxations in a cell of 48 sites at one k-point, from different sites, remade bonds, random moves and net spins, and from the lowest neutral shapes among 120 relaxations in a learned potential. The search had no starts from the learned potential PET-MAD. In 3,051 other cases its starts gave a neutral form over 0.1 eV (4% of a typical gap) below the other first starts' in 1.0%, and such a form of another defect in 2.4%. That test covered only neutral states. r²SCAN+rVV10 relaxed the lowest few at each charge in the main cell of 108 sites at Γ, and HSE06, which has no dispersion here, relaxed the lowest few of those, and each charge's shape at the next. r²SCAN+rVV10 also tried HSE06's lowest. rev-vdW-DF2 relaxed only r²SCAN+rVV10's lowest, or failing that HSE06's. Each of these three functionals has its own lattice, which is strained and held. Forces were brought under 0.025 eV/Å. The charges from −2 to +2 were tried. The screened hybrid is a single point on HSE06's structure. It is r²SCAN with a share of exact exchange that follows the sheet's calculated screening, from 6% at short range to 100% at long range. Spin–orbit coupling is only in the values that name it, which are single points with any moment along the normal. Each listed charge's lowest state in the main cell was tested by our DFT code's search for lower electronic states. A charged cell is corrected to a lone defect by our own form of the dielectric-slab correction (after Komsa and others, Phys. Rev. X 4, 031044), with r²SCAN+rVV10's static polarisabilities and the far atoms' potentials.", "lab_check_and_known_error": "This kind missed its lab check for levels, sites and ionisation energies, and passed it for the type of doping. The levels were measured by tunnelling in Mo and W dichalcogenides on substrates, while these sheets are free, and are themselves uncertain by 0.1 to 0.35 eV. With spin–orbit shifts added, HSE06's one-electron levels missed 21 measured depths by 0.30 eV on average (14% of the gap, against a mark of 10%), mostly by being shallower, and ordered 87% of clearly different pairs rightly. Its charge transition levels missed 12 by 0.29 eV (15%), the screened hybrid's by 0.27 (14%), and both ordered only 55% rightly. HSE06 had the measured type of doping in 24 of 26 cases, and the site, shape or spin in 10 of 14, some of them measured on thicker crystals, and two hosts' ionisation energies missed by 3% on average. Before doubtful measurements were set aside those were 25 of 29, 10 of 15 and, for three hosts, 6%. No formation energy was checked against a measurement. In r²SCAN+rVV10, and mostly in Mo and W dichalcogenides, a cell about twice as large moved formation energies and levels by 0.02 eV on average (under 1% of the mean energy or gap), though a shallow carrier's can move by 0.2. In that functional VASP repeated 49 formation energies to 0.02 eV on average (0.7% of their mean size), and 99 levels to under 0.01 eV (0.3% of the gap). In 59 cases from across this kind, a search with three times the starts found an HSE06 state that was over 0.1 eV lower (4% of a typical gap) at 10 of 195 charges, by up to 0.85 eV, though at none in a Mo or W dichalcogenide.", "definitions": "A defect counts as named while its guests stay near their sites and no other atom leaves its own by most of a bond. Other defects of the same atoms, such as swaps, weren't searched in full. Charge transition levels are thermodynamic, between the lowest shapes and spins found at each charge, and include the weakly screened energy of charging a sheet in vacuum. Of the band gaps, only the screened hybrid's and G₀W₀'s have that energy too, so a level just beyond another method's edge (a negative depth) can be inside a free sheet's gap. The screened hybrid's depths can be a few tenths of an eV too large, as its gap is mostly wider than G₀W₀'s and lacks spin–orbit coupling. A substrate or a dielectric would narrow the gap, and make donors and acceptors shallower. A carrier spreads over the cell if its mean weight on the outer half of the atoms is over 60% of that on all. A charge that is only such a carrier isn't counted, and a method that doesn't hold a charge has no value for its levels. A defect that is positive at mid-gap acts as a donor, and one that is negative as an acceptor, while a neutral one may still be a deep trap. There two charges are given where a level lies within 0.1 eV, and a neutral defect's spread carrier counts as given up. The screening length is 2π times the in-plane polarisability. One-electron levels are Kohn–Sham eigenvalues above that method's valence band, aligned by the far atoms with no charge correction. They're among the ten bands on either side of the last filled one, less those that spread over the cell. Without spin or spin–orbit coupling each holds two electrons. HSE06's solid reservoirs have r²SCAN+rVV10's cells, which are scaled to its own minimum unless they hold layers, chains or molecules. In a limit that is rich in one of the host's elements, the monolayer sets the other's, and no further compound is considered. A method in which the monolayer is unstable against its elements has no such limits. Heights count from the bent sheet, and nearest atoms are in Å from the defect's middle, with z along the normal. Moments are Hirshfeld's. A small v is a vacancy.", "notes": ["In HSE06 the level to the charge +2 lies well inside the valence band, and isn't listed.", "In r²SCAN+rVV10 the level to the charge -1 lies well inside the conduction band, and isn't listed.", "In r²SCAN+rVV10 the level to the charge -2 lies well inside the conduction band, and isn't listed."], "host_values": {"lattice_constants_Å": {"HSE06": [3.419], "r²SCAN+rVV10": [3.431], "rev-vdW-DF2": [3.437]}, "bonds_in_HSE06_Å": {"W–Se": [2.55]}, "band_gap_eV": {"HSE06": 1.49, "screened hybrid": 1.95, "r²SCAN+rVV10": 1.12, "rev-vdW-DF2": 1.09, "r²SCAN+rVV10 with spin–orbit coupling": 0.96}, "valence_band_from_the_vacuum_eV": {"HSE06": -5.59, "screened hybrid": -5.85, "r²SCAN+rVV10": -5.4, "rev-vdW-DF2": -5.42, "r²SCAN+rVV10 with spin–orbit coupling": -5.26}, "static_screening_length_in_r²SCAN+rVV10_Å": 47.7, "formation_energy_eV_per_formula_unit": {"HSE06": -1.8, "r²SCAN+rVV10": -1.48, "rev-vdW-DF2": -1.35}}, "formation_energy_when_neutral_eV": {"caution": "Some of these results are doubtful; see the notes after them.", "from hcp Hf": {"HSE06": 2.35, "r²SCAN+rVV10": 2.37, "rev-vdW-DF2": 2.33}, "notes_on_the_results": {"caution": ["In HSE06 the neutral adatom has moved one of the sheet's atoms 1.9 Å off its site, so this isn't a plain adatom's value."]}}, "energy_released_as_the_free_neutral_atom_joins_the_sheet_eV": {"HSE06": 3.76, "r²SCAN+rVV10": 4.32, "rev-vdW-DF2": 4.15}, "charge_with_the_Fermi_level_at_mid_gap": {"HSE06": "0", "screened hybrid": "0", "r²SCAN+rVV10": "0", "rev-vdW-DF2": "0"}, "charges_stable_within_the_gap": {"HSE06": [0], "screened hybrid": [1, 0]}, "charge_transition_levels": [{"transition": "(+1/0)", "caution": "Some of these results are doubtful; see the notes after them.", "from_the_vacuum_eV": {"HSE06": -5.7, "screened hybrid": -5.69, "r²SCAN+rVV10": -5.68, "rev-vdW-DF2": -5.68, "r²SCAN+rVV10 with spin–orbit coupling": -5.6}, "above_the_valence_band_eV": {"HSE06": -0.11, "screened hybrid": 0.16, "r²SCAN+rVV10": -0.28, "rev-vdW-DF2": -0.26, "r²SCAN+rVV10 with spin–orbit coupling": -0.34}, "below_the_conduction_band_eV": {"HSE06": 1.6, "screened hybrid": 1.79, "r²SCAN+rVV10": 1.39, "rev-vdW-DF2": 1.35, "r²SCAN+rVV10 with spin–orbit coupling": 1.3}, "notes_on_the_results": {"caution": ["In HSE06 the neutral adatom has moved one of the sheet's atoms 1.9 Å off its site, so this isn't a plain adatom's value."]}}], "agreement_of_the_methods": "HSE06, r²SCAN+rVV10 and rev-vdW-DF2 agree on the sign of the formation energy from the elements, and span 0.04 eV, or 2% of the largest. HSE06, screened hybrid, r²SCAN+rVV10 and rev-vdW-DF2 agree on its charge at mid-gap. From the vacuum, the 4 functionals' (+1/0) levels span 0.02 eV, or 1% of HSE06's gap.", "states": [{"charge": 1, "method": "HSE06", "net_spin_μB": 1, "structure": "One Se lies 1.45 Å outwards and 1.15 Å sideways from a site of Se, with 1 Hf at 2.38 Å and 1 W at 2.95 Å. From it, that site's other neighbours are 2 W at 4.21 Å. One Hf lies 0.53 Å outwards and 1.04 Å sideways from a site of Se, with 3 Se at 2.38 and 2.70 (×2) Å and 4 W at 2.79 (×2), 3.51 and 3.65 Å.", "largest_moments_μB": ["W 0.32", "W 0.30", "Hf 0.26"], "Bader_charges_e": ["Se -0.79", "Hf +1.59"], "one_electron_levels_in_the_gap_eV": {"HSE06": ["0.55: down, empty, 54% on W, 23% on Hf, 23% on Se"], "r²SCAN+rVV10 with spin–orbit coupling": ["0.09: empty"]}, "charge_correction_eV": 0.73, "nearest_atoms": ["Se 0.00 -1.11 3.15", "Hf 0.00 1.07 2.19", "W 0.00 -1.89 0.30", "W -1.71 1.08 -0.01", "W 1.71 1.08 -0.01", "Se 1.73 3.08 1.67", "Se -1.73 3.08 1.67", "Se -1.82 -3.03 1.70", "Se 1.82 -3.03 1.70", "Se 0.00 -0.03 -1.48", "Se 3.40 0.05 1.64", "Se -3.40 0.05 1.64", "W 0.00 4.01 0.02"]}, {"charge": 0, "method": "HSE06", "net_spin_μB": 0, "structure": "One Se lies 1.44 Å outwards and 1.17 Å sideways from a site of Se, with 1 Hf at 2.40 Å and 1 W at 2.90 Å. From it, that site's other neighbours are 2 W at 4.29 Å. One Hf lies 0.37 Å outwards and 0.96 Å sideways from a site of Se, with 3 Se at 2.40 and 2.73 (×2) Å and 4 W at 2.75 (×2), 3.35 and 3.64 Å.", "Bader_charges_e": ["Se -0.82", "Hf +1.58"], "one_electron_levels_in_the_gap_eV": {"HSE06": [], "r²SCAN+rVV10 with spin–orbit coupling": []}, "nearest_atoms": ["Se 0.00 -1.07 3.14", "Hf 0.00 1.07 2.04", "W 0.00 -1.82 0.34", "W 1.80 1.18 -0.03", "W -1.80 1.18 -0.03", "Se 1.73 3.14 1.67", "Se -1.73 3.14 1.67", "Se -1.84 -2.95 1.71", "Se 1.84 -2.95 1.71", "Se 0.00 0.06 -1.42", "Se 3.43 0.13 1.64", "Se -3.43 0.13 1.64", "W 0.00 4.09 0.02"]}], "lowest_neutral_shapes_of_the_search": [{"method": "r²SCAN+rVV10, roughly, in the small cell", "above_the_lowest_eV": 0.0, "net_spin_μB": 0, "structure": "One Se lies 1.46 Å outwards and 1.14 Å sideways from a site of Se, with 1 Hf at 2.40 Å and 1 W at 2.94 Å. From it, that site's other neighbours are 2 W at 4.30 Å. One Hf lies 0.34 Å outwards and 0.96 Å sideways from a site of Se, with 3 Se at 2.40 and 2.71 (×2) Å and 4 W at 2.75 (×2), 3.34 and 3.61 Å."}, {"method": "r²SCAN+rVV10, roughly, in the small cell", "above_the_lowest_eV": 1.41, "net_spin_μB": 0, "structure": "One Hf lies 0.62 Å beyond the sheet's outer plane of atoms, in line with a site of W along the normal, with 3 Se at 2.45 and 2.51 (×2) Å and 3 W at 2.61, 3.93 and 3.95 Å. Of the host's atoms, these have drawn together: W–W from 3.43 to 2.86 Å and W–W from 3.43 to 2.89 Å. Of the host's atoms, these have drawn apart: Se–W from 2.56 to 4.09 Å."}, {"method": "r²SCAN+rVV10, roughly, in the small cell", "above_the_lowest_eV": 2.17, "net_spin_μB": 4, "structure": "One Hf lies 1.69 Å beyond the sheet's outer plane of atoms, in line with a site of W along the normal, with 3 Se at 2.65 Å and 1 W at 3.28 Å."}, {"method": "r²SCAN+rVV10, roughly, in the small cell", "above_the_lowest_eV": 2.37, "net_spin_μB": 4, "structure": "One Hf lies 1.22 Å beyond the sheet's outer plane of atoms, in a hollow, with 3 Se at 2.49 Å and 3 W at 3.42 Å."}], "run_times": ["r²SCAN+rVV10 single point in our DFT code (48 atoms): 34 s on 4 vCPUs (Intel Xeon).", "r²SCAN+rVV10 rough relaxations of the search, up to eight in turn, in our DFT code, 18 runs (49 atoms): 70 to 10,116 s each on 4 vCPUs (AMD EPYC 9755).", "relaxations with a learned potential, and not DFT (49 atoms): 9 s on one shared H100.", "r²SCAN+rVV10 single point in our DFT code, 4 runs (108 to 109 atoms): 76 to 185 s each on 16 vCPUs (AMD EPYC 9755, Intel Xeon, Intel Xeon 6975P-C).", "r²SCAN+rVV10 relaxation in our DFT code, 7 runs (109 atoms): 132 to 696 s each on 16 vCPUs (AMD EPYC 9755, Intel Xeon 6975P-C).", "HSE06 single point in our DFT code (108 atoms): 291 s on 16 vCPUs (AMD EPYC 9755).", "HSE06 relaxation in our DFT code, 8 runs (109 atoms): 16 to 26 s each on one H100.", "HSE06 search for a lower electronic state in our DFT code, 4 runs (109 atoms): 45 to 108 s each on one H100.", "screened hybrid single point in our DFT code (108 atoms): 25 s on one H100.", "screened hybrid single point with a search for a lower electronic state in our DFT code, 3 runs (109 atoms): 61 to 141 s each on one H100.", "rev-vdW-DF2 single point in our DFT code (108 atoms): 64 s on 16 vCPUs (Intel Xeon).", "rev-vdW-DF2 relaxation with a search for a lower electronic state in our DFT code, 3 runs (109 atoms): 339 to 575 s each on 16 vCPUs (AMD EPYC 9755).", "r²SCAN+rVV10 search for a lower electronic state in our DFT code, 2 runs (109 atoms): 649 to 994 s each on 16 vCPUs (AMD EPYC 9755).", "r²SCAN+rVV10 spin–orbit single point in our DFT code (108 atoms): 15 s on one H100.", "r²SCAN+rVV10 spin–orbit single point with a search for a lower electronic state in our DFT code, 2 runs (109 atoms): 28 to 50 s each on one H100."]}